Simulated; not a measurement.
{"series": "Knocking atoms off AlN(0001), with NH₂ on three in four of the top Al atoms and NH₃ on the rest, along the normal", "what_changes": "the kicked atoms", "about": "These values are gathered from the members' own records, and the series may have further members that aren't given here. A pair of members is compared in the methods that have both. The methods disagree on it if two put it in opposite orders, each by more than any stated margin, and it's otherwise too close to tell if one is within that margin. Signs are counted likewise. A percentage is null where the mean size is within the margin. Agreement between methods doesn't show that they're right.", "quantities": [{"quantity": "the least kick that takes it off, in eV", "methods_and_checks": ["Molecular dynamics in r²SCAN in VASP, on few k-points, with each threshold found to within 3%. Where surfaces are compared, each has one site, chosen for its few bonds to the host, and beside a foreign atom if any is. It needn't be the easiest site. A group's atoms all get the same velocity, and the threshold for a recoil of just one of them could be quite different. A sample was searched again in other functionals. Three thresholds in r²SCAN were checked against electron-beam damage. A threshold's largest part is the energy to free an atom, which was checked by 24 elements' cohesive energies, without zero-point or spin–orbit terms. In r²SCAN those are a mean of 0.36 eV (6%) off, and the differences between elements 0.51 eV (25%), of which 94% have the right sign. The three thresholds meet the marks that were set beforehand, and those differences miss theirs, of 20%. Neither check has a surface of this sort, so it's unchecked."], "members": [{"member": "Al(NH₂) from atom 87, with 3 bonds to N", "note": "Al(NH₂)₂ leaves. Its own record lists doubts.", "r²SCAN": 13.6}, {"member": "Al(NH₃) from atom 84, with 3 bonds to N", "note": "Al leaves. A weaker kick tears the group apart, so this doesn't show how strongly its leading atom is held. Its own record lists doubts.", "r²SCAN": 23.1}, {"member": "H from atom 116, with 1 bond to N", "r²SCAN": 5.59}, {"member": "NH₂ from atom 132, with 1 bond to Al", "r²SCAN": 5.31}, {"member": "NH₃ from atom 105, with 1 bond to Al", "r²SCAN": 2.62}]}, {"quantity": "the frozen removal energy, in eV", "methods_and_checks": ["In VASP, on few k-points. The energy to take the kicked atoms far away with every atom frozen, theirs and the slab's, as single points on the r²SCAN structure. The slab and the free atoms are each neutral, and each the lowest that a few starting spins led to. The other methods start from r²SCAN's electronic states, and only rVV10 has long-range dispersion. Nothing relaxes, so it's more than a desorption energy. It can't be measured."], "members": [{"member": "Al(NH₂) from atom 87, with 3 bonds to N", "note": "Its own record lists doubts.", "r²SCAN": 9.73, "r²SCAN+rVV10": 10.09, "PBEsol": 9.66, "RPBE": 7.97, "HSE06": 9.56}, {"member": "Al(NH₃) from atom 84, with 3 bonds to N", "note": "Its own record lists doubts.", "r²SCAN": 14.05, "r²SCAN+rVV10": 14.44, "PBEsol": 14.04, "RPBE": 12.12, "HSE06": 14.08}, {"member": "H from atom 116, with 1 bond to N", "r²SCAN": 4.96, "r²SCAN+rVV10": 4.99, "PBEsol": 5.25, "RPBE": 4.81, "HSE06": 5.02}, {"member": "NH₂ from atom 132, with 1 bond to Al", "r²SCAN": 4.54, "r²SCAN+rVV10": 4.68, "PBEsol": 4.83, "RPBE": 3.92, "HSE06": 4.46}, {"member": "NH₃ from atom 105, with 1 bond to Al", "r²SCAN": 2.46, "r²SCAN+rVV10": 2.65, "PBEsol": 2.43, "RPBE": 1.59, "HSE06": 2.27}], "agreement": {"margin": 0.1, "all methods": {"on_each_member's_sign": {"agree": 5, "disagree": 0}, "on_each_pair's_order": {"agree": 10, "disagree": 0}}, "r²SCAN+rVV10 against r²SCAN": {"on_each_member's_sign": {"agree": 5, "disagree": 0}, "on_each_pair's_order": {"agree": 10, "disagree": 0}, "mean_difference": 0.222, "mean_absolute_difference_as_percent_of_the_mean_size": 3.1, "mean_absolute_difference_in_changes_between_members_as_percent_of_their_mean_size": 3.3}, "PBEsol against r²SCAN": {"on_each_member's_sign": {"agree": 5, "disagree": 0}, "on_each_pair's_order": {"agree": 10, "disagree": 0}, "mean_difference": 0.094, "mean_absolute_difference_as_percent_of_the_mean_size": 1.9, "mean_absolute_difference_in_changes_between_members_as_percent_of_their_mean_size": 3.7}, "RPBE against r²SCAN": {"on_each_member's_sign": {"agree": 5, "disagree": 0}, "on_each_pair's_order": {"agree": 10, "disagree": 0}, "mean_difference": -1.07, "mean_absolute_difference_as_percent_of_the_mean_size": 14.9, "mean_absolute_difference_in_changes_between_members_as_percent_of_their_mean_size": 16.6}, "HSE06 against r²SCAN": {"on_each_member's_sign": {"agree": 5, "disagree": 0}, "on_each_pair's_order": {"agree": 10, "disagree": 0}, "mean_difference": -0.07, "mean_absolute_difference_as_percent_of_the_mean_size": 1.5, "mean_absolute_difference_in_changes_between_members_as_percent_of_their_mean_size": 2.5}}}]}